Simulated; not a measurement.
{"formula": "CuGa3As2Te2", "space_group": "P-4m2", "property": "point defect", "of": {"defect": "Te vacancy"}, "method": {"name": "HSE06 supercell at one k-point, with the atoms held where r²SCAN+rVV10 left them after a search in PBEsol, and corrected for its size", "program": "VASP 6.6.1, with our DFT code for the band gap and the permittivities, our DFT code for the step to the valence-band top, and pydefect 0.10.1 for the correction", "known_error": "Seven anion vacancies' levels were 0.5 eV from measured ones on average. Any check of this hybrid's levels against measurement, here or in the notes, used r²SCAN's step from the supercell's highest filled level to the valence-band top. None was repeated with the hybrid's own step, which is used here. That step is calculated in our DFT code, and is taken to be the same in VASP."}, "notes": ["Only the nearest neighbours are listed, so longer bonds may be left out.", "The remaining notes are on the crystal's structure and ground state.", "r²SCAN+rVV10 puts Cu's and Ag's filled d levels too high, so such a compound's gap is typically 0.6 to 1.1 eV too narrow, and can close.", "With spin–orbit coupling a gap in r²SCAN+rVV10 is usually too narrow, so it needn't be nearer the real one than the gap without."], "caution": "Some of these results are doubtful; see the notes after them.", "structure": {"cell": {"a": 4.098, "c": 11.733}, "sites": [["Cu", "1a", 0, 0, 0], ["Ga", "1d", 0, 0, 0.5], ["Ga", "2f", 0.5, 0.5, 0.2653], ["As", "2g", 0, 0.5, 0.3822], ["Te", "2g", 0, 0.5, 0.8742]], "relaxed_in": "r²SCAN+rVV10", "starting_structure": "a calculated one, made by putting other elements into a structure from the Materials Project or the Crystallography Open Database and relaxing it with the learned potential PET-OMat"}, "values": {"host_band_gap_eV": 0.93, "stable_charges": [0, -2], "transition_levels": [{"charges": "0/-2", "above_valence_band_eV": 0.51, "below_conduction_band_eV": 0.42}]}, "ground_state": {"method": "r²SCAN+rVV10", "program": "our DFT code", "energy_above_hull_meV_per_atom": 16, "magnetic_order": "none"}, "notes_on_the_results": {"notes": ["Charges from +2 to −2 were calculated, in a supercell of 64 atoms whose images lie 11.6 Å apart. There, at one mean-value k-point, away from Γ, VASP relaxed 13 defect structures with PBEsol, and then, with r²SCAN+rVV10, the best at each charge that the defect held. A relaxation stops, often at its first step in the second functional, once it is predicted to gain under 4 meV more in the first or 8 meV in the second, and that gain is counted. One that runs out of steps may have up to 50 meV left. The size correction (after Kumagai and Oba) uses a static permittivity of 12.3 to 12.5 by axis, from our DFT code's perturbation theory with r²SCAN. That functional gives this crystal a direct gap of only 0.42 eV, so the permittivity is a rough one, from a coarse k-mesh that avoids the points of high symmetry.", "VASP then ran HSE06 on four of the defect's structures and on the perfect cell, with the atoms held. Those are the states that were stable in r²SCAN or might become so, and the hybrid hasn't tested any other charge. The valence-band top is the perfect cell's highest level, moved by HSE06's own step from its k-point to the true top, and the gap of 0.9 eV is HSE06's by our DFT code. These values leave out spin–orbit coupling, which narrows the ground state's gap by 0.12 eV. The step from the perfect cell's highest filled level to the valence-band top is 0.16 eV, by two HSE06 runs in our DFT code on r²SCAN+rVV10's structures: the perfect supercell at its one k-point, and the crystal's own cell on a k-mesh. Having only one k-point shifts that level, usually downwards through the exact exchange, and counting the step from it cancels that error.", "As the Fermi level rises through the gap, the defect's charge goes from 0 to −2. (0/−2) lies 0.51 eV above the valence-band top and 0.42 eV below the conduction-band bottom. It takes more than one electron at once (negative U), and there the charge −1 lies 0.19 eV higher. No positive state was found to be stable in the gap.", "Counting from the valence-band top, the study from r²SCAN+rVV10's energies, in the same gap, has (0/−1) not settled; (−1/−2) at 0.20 eV.", "At a charge of 0, its 2 nearest Cu (at first 2.53 Å away) move about 0.5 Å outwards, and its 2 nearest Ga (at first 2.62 Å away) move about 0.5 Å inwards. At a charge of −2, one Cu atom nearby moves 1.4 Å towards the site, and then has 1 Cu at 2.41 Å, 2 Ga at 2.53 to 2.62 Å and 1 Te at 2.67 Å, while one other Cu atom moves 1.4 Å towards the site."]}, "run_times": {"this_property": ["Our DFT code, r²SCAN single point, 2 runs (8 atoms): 11 s (50 k-points) and 14 s (196 k-points) on 4 vCPUs (AMD EPYC).", "Our DFT code, r²SCAN single point with band energies, 3 runs (8 atoms): from 11 s (147 k-points, bands at 4 k-points) to 30 s (128 k-points, bands at 85 k-points) on 4 vCPUs (AMD EPYC), summing to 54 s.", "Our DFT code, HSE06 single point with band energies (8 atoms, 147 k-points, bands at 3 k-points): 2.0 min on 16 vCPUs (AMD EPYC).", "Our DFT code, HSE06 single point (8 atoms, 147 k-points): 60 s on 16 vCPUs (AMD EPYC).", "Our DFT code, r²SCAN DFPT permittivity and Born charges with their ground state (8 atoms, 50 k-points): 6.3 min on 4 vCPUs (AMD EPYC).", "Our DFT code, r²SCAN DFPT Γ-point phonons with their ground state (8 atoms, 50 k-points): 22 min on 4 vCPUs (AMD EPYC).", "pydefect, finite-size charge corrections, 13 runs: 2 to 3 s each on 4 vCPUs, summing to 28 s.", "Our DFT code, HSE06 single point of the perfect supercell for the step to the valence-band top (64 atoms, 1 k-point): 2.2 min on 16 vCPUs (Intel Xeon).", "Our DFT code, HSE06 single point with band edges for the step to the valence-band top (8 atoms, 108 k-points): 46 s on 16 vCPUs (Intel Xeon).", "Its runs, timed or not, include those on the perfect crystal, and the semilocal search for the defect's structures."]}}